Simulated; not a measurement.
{"formula": "LaYTeS", "space_group": "R3m", "property": "optical response and colour of a metal", "method": {"name": "r²SCAN+rVV10", "program": "dft", "known_error": "In our tests on 21 metals, its reflectance near 633 nm missed the measured one by 4 percentage points in the median, but by 19 to 28 in copper, TiN and AuAl₂, and in an earlier test by 38 in VN."}, "notes": ["The spectrum is that of independent particles, without local fields or spin–orbit coupling. The free electrons' damping isn't calculated, but taken as 0.1 eV. The transitions between bands are smeared by 0.1 eV, and their lifetimes, which would smooth peaks and dips, are left out.", "A reflectance is a flat surface's at normal incidence, and the colour is that of its mirror reflection in daylight. They and ε are means over polarisations. The film is free-standing and has that mean ε, and the sunlight is AM1.5G. The sphere is far smaller than the wavelength, and a value for a range is a mean over photon energy. The dip is the lowest clear local minimum from 390 to 750 nm, and its place is only rough.", "r²SCAN+rVV10 misplaces the f levels of La, so the transitions from or to them are unreliable."], "caution": "Some of these results are doubtful; see the notes after them.", "values": {"unscreened_plasma_energy_of_free_electrons_eV": null, "polarisation_of_plasmon_and_onset": "none, as they are those of the mean ε", "lowest_plasmon_eV": null, "interband_onset_eV": null, "reflectance_percent": {"450 nm": 20, "550 nm": 25, "633 nm": 52, "650 nm": 57}, "permittivity_at_633_nm": {"ε1": -4.5, "ε2": 6.7}, "dip_in_reflectance": {"wavelength_nm": 500, "reflectance_percent": 18}, "interband_ε2": {"0.5 eV": 59, "0.75 eV": 37, "1 eV": 24, "1.25 eV": 18, "1.5 eV": 16, "2 eV": 5.8, "3 eV": 4.1, "5 eV": 6.1}, "plasmonic_quality_−ε1/ε2_at_633_nm": 0.67, "colour_CIELAB": {"L*": 61, "a*": 22, "b*": 16, "C*": 27}, "sunlight_absorbed_by_an_opaque_piece_percent": 54, "daylight_through_a_10_nm_film_percent": 65, "width_of_hyperbolic_range_eV": 0.0, "absorption_of_a_small_sphere_in_water_um2_per_um3": {"400 to 700 nm": 22, "700 to 1350 nm": 7.8}, "mean_interband_ε2_from_800_to_2500_nm": 29}, "structure": {"cell": {"a": 4.109, "c": 22.176}, "sites": [["La", "3a", 0, 0, 0], ["Y", "3a", 0, 0, 0.194], ["Te", "3a", 0, 0, 0.4346], ["S", "3a", 0, 0, 0.5935]], "relaxed_in": "r²SCAN+rVV10", "starting_structure": "a calculated one from the Alexandria database"}, "ground_state": {"method": "r²SCAN+rVV10", "program": "dft", "energy_above_hull_meV_per_atom": 53, "magnetic_order": "none"}, "notes_on_the_results": {"notes": ["In this method it is a semimetal, whose few free carriers depend on how the Fermi level is smeared. Their plasma energy comes out about 1.0 eV (1.1 across c and 0.8 along c), which is too rough to count as a value, and the plasmon gets none either.", "Up to 8 eV, the mean ε₂ of the transitions between bands has local peaks of 59 at 0.5 eV, 8.5 at 3.8 eV and 8.3 at 6.6 eV. It is already over 1 at 0.3 eV, the lowest energy that is looked at, so no onset is given.", "At 633 nm, by axis, ε is −2.5 + 4.2i across c and −8.3 + 12i along c. Depending on the polarisation, it reflects 46% across c and 63% along c, a contrast of 17 points.", "Between 0.5 and 5 eV, a small sphere of it in water absorbs with its most prominent peak at 1.97 eV, where its cross-section for each volume is 37 μm² per μm³ and ε is −2.3 + 4.1i for the polarisation that absorbs most. The sphere's plasmon needs ε₁ near −3.5 and a small ε₂.", "From 0.65 eV to 1.73 eV, ε₁ is negative for one polarisation and positive for another, and that is the widest of several such stretches. But to count as hyperbolic it has to be larger in size than ε₂ in both, and no such range is 0.05 eV wide. Within that stretch it comes nearest at 1.63 eV, where ε is −5.0 + 12i across c and 11 + 26i along c."]}, "run_times": {"this_property": ["r²SCAN+rVV10 single point with independent-particle optics (4 atoms, 578 k-points, 289-point k-mesh for the optics, 71 bands, k·p interpolation between the k-points): 42 s on 4 vCPUs (AMD EPYC)."]}}